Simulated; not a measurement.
{"formula": "Ba7AgBi2O2", "space_group": "I4/mmm", "property": "magnetic ground state among collinear orders", "method": {"name": "r²SCAN+rVV10", "program": "dft", "known_error": "On metals with no moment on V to Ni or in an f shell in our tests, it told rightly whether a magnet has a net moment or is an antiferromagnet in 4 of 7, gave moments to 7 of 18 that have no magnetic order, and made weak magnets' moments several times too large. Its competing phases and elements may have used any of our builds. Put on one zero, their energies agreed within 0.13 meV per atom in nine of ten, but about one magnetic run in fifty ended in another state."}, "notes": ["The moments are spins alone, and a site's is that within a sphere whose radius is about 0.4 of its atom's shortest bond.", "A label such as Ba3 counts that element's sites, in the structure's order.", "The values with spin–orbit coupling rest on a further run, with no atom moved and the spins started along c. All the others leave it out.", "r²SCAN+rVV10 can give a metal moments that are too large, or that the real one lacks, and can choose the wrong order."], "caution": "Some of these results are doubtful; see the notes after them.", "values": {"magnetic_order": "antiferromagnetic", "kind_of_order_is_decided_in_this_method": true, "net_moment_μB_per_formula_unit": 0.0, "site_moments_μB": {"Ba3": [0.05, -0.05, 0.0], "Ag": [0.34, -0.34]}, "with_spin_orbit": {"sizes_of_spin_moments_μB": {"Ag": 0.34}}, "without_it_on_the_same_k_points": {"sizes_of_spin_moments_μB": {"Ag": 0.34}}, "list_of_orders": [{"order": "the ground state's order (spins opposed in half of the Ag–Ag pairs at 5.32 Å and half at 15.23 Å)", "energy_meV_per_magnetic_atom": -44}, {"order": "spins opposed in all of the Ag–Ag pairs at 5.32 Å and half at 15.23 Å", "energy_meV_per_magnetic_atom": -22}, {"order": "spins opposed in none of the Ag–Ag pairs at 5.32 Å and all at 15.23 Å (0.2 μB on Ag)", "energy_meV_per_magnetic_atom": -3.0}, {"order": "parallel spins (0.1 μB on Ag)", "energy_meV_per_magnetic_atom": 0}]}, "structure": {"cell": {"a": 5.34, "c": 29.256}, "sites": [["Ba", "2a", 0, 0, 0], ["Ba", "4e", 0, 0, 0.1994], ["Ba", "8g", 0, 0.5, 0.0945], ["Ag", "2b", 0, 0, 0.5], ["Bi", "4e", 0, 0, 0.3207], ["O", "4e", 0, 0, 0.0949]], "relaxed_in": "r²SCAN+rVV10", "starting_structure": "a calculated one from the Alexandria database"}, "ground_state": {"method": "r²SCAN+rVV10", "program": "dft", "energy_above_hull_meV_per_atom": 41}, "notes_on_the_results": {"notes": ["By their coarse meshes of k-points, the list's energies can be several meV off.", "Spins are opposed in half of the Ag–Ag pairs at 5.34 Å and in all at 7.55 Å. The spins form alternating (101) layers, 5.3 Å apart.", "This is the lowest state found from five collinear starts. The list's distances and energies, per Ag, are from rougher runs with fewer k-points, on the structure relaxed from parallel spins. With the two compared states relaxed and with the full k-points, this state lies 54 meV per Ag below parallel spins. The list leaves out the state without moments, which lies at +91.", "In its magnetic order, a distortion strains the crystal by up to 0.3% and shifts atoms by up to 0.02 Å, which is averaged out in the structure that is given.", "The ground state's bands, in r²SCAN+rVV10, touch or overlap only slightly, and that functional can close a real gap."]}}